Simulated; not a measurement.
{"fragment": "SiHCl2", "formula": "SiHCl2", "face": "NiSi(010)", "about": "Part of a network of reactions for the thermal atomic layer deposition of NiSi on itself. The slab was cut from the crystal at rev-vdW-DF2's lattice (a = 5.156, b = 3.364, c = 5.600 Å), and is 6.7 Å thick, with its lowest 40% of atoms held and Ni and Si outermost. In rev-vdW-DF2 its surface energy is 16% above that of the lowest face that was tried, (111), at chemical potentials midway between those of the film's equilibria with its two neighbouring solids. In rev-vdW-DF2's tests of this slab with Cl, CO and an adatom, a finer k-mesh than the energies' moved an energy of adsorption by up to 0.01 eV (0.9%), a wider cell (where the site was the same) by 0.05 eV (3.9%), and more held layers by 0.03 eV (2.3%), where the percentages are of those energies' mean size. Large adsorbates in the wide cell also shift the top atoms sideways, by up to 0.5 Å, which those tests don't cover. ", "method": "Plane-wave PAW DFT. rev-vdW-DF2 made the structures and vibrations, from starts that learned potentials proposed, and r²SCAN+rVV10, optB88-vdW and RPBE are single points on those structures. optB88-vdW is close kin to rev-vdW-DF2, so their agreement shows little, and RPBE has no dispersion, so it binds large fragments too weakly. A star marks what is adsorbed. Each fragment is alone in its cell on a clean face, where a film that grows is crowded and rough. Energies are electronic, with no zero-point energy unless they say so. The slab is Ni40Si40, with its lowest 32 atoms held, in a cell of 1.16 nm² by 22.5 Å, with a dipole correction. Its k-mesh is 2×2 shifted for structures and 3×3 shifted for energies, which are extrapolated from a Gaussian smearing of 0.2 eV. Each energy had a search for lower electronic states. rev-vdW-DF2's also tested for a magnet, and the other methods have spin only where it found one. Free molecules and solids were relaxed in rev-vdW-DF2 too, in cells and meshes of their own, and each method has one cutoff for them and the slab. Atoms count as bonded within 1.22 times the sum of their covalent radii plus 0.1 Å, and hollows of different stacking aren't told apart. Wavenumbers are with the slab held still, so by the reduced mass the stretch of a bond to one of its atoms is too low, by up to about half where that atom is much the lighter.", "search": "The learned potential PET-MAD relaxed 112 starts, which were made by docking it at random sites. It then tried 64 changes to the lowest. Another learned potential relaxed 144 more starts. DFT relaxed 6 of the proposed structures.", "known_errors": ["Against 9 binding energies of H, O and small molecules on Ru, Rh and Ir, derived from measurements, the mean absolute error was 0.33 eV (29% of the mean size) in rev-vdW-DF2, 0.49 (43%) in r²SCAN+rVV10, 0.33 (29%) in optB88-vdW and 0.29 (25%) in RPBE. In rev-vdW-DF2, all of them were too strong. RPBE's error is mostly that of NH₃ and two alkanes, which it binds too weakly or not at all. In rev-vdW-DF2, 7 differences between them of over 0.2 eV (0.61 on average) were 25% off, and 100% had the right sign. So rev-vdW-DF2 missed our pass mark (0.2 eV and 25%, with differences under 50% off and 85% right in sign). Trends between faces are barely tested. No measured case had a halogen, a precursor or a large ligand, or was on Mo or a compound.", "A random 75 early fragments were searched again, about three times as hard and from another seed. In rev-vdW-DF2 that found a state over 0.1 eV lower (3% of a mean formation energy) in 6 of them, by at most 0.8 eV. The larger ones among them had had about 50 to 65 starts on PET-MAD, where later ones have 112."], "first_starts_that_became_something_else_on_PET-MAD": {"SiHCl* + Cl*": 21, "SiCl* + Cl* + H*": 1}, "formation_energy_eV": {"reaction": "2 HCl(g) + SiH4(g) → SiHCl2* + 2.5 H2(g)", "rev-vdW-DF2": -2.69, "r²SCAN+rVV10": -2.95, "optB88-vdW": -2.7, "RPBE": -1.53, "range": "1.42 eV, 58% of their mean size (0.26 eV without RPBE)", "signs": "agree"}, "in_rev-vdW-DF2": {"bonded": "Cl to 1 Ni (×2); Si to 2 Si", "bonds_to_the_slab_Å": {"Cl1–Ni(s)": [2.26], "Si2–Si(s)": [2.4, 2.42], "Cl4–Ni(s)": [2.31]}, "own_bonds_Å": {"Cl1–Si2": 2.47, "Si2–H3": 1.49, "Si2–Cl4": 2.29}, "bader_charge_e": -0.57, "bader_charges_e": {"Cl1": -0.59, "Si2": 1.27, "H3": -0.6, "Cl4": -0.65}, "work_function_eV": {"clean": 5.01, "with_it": 5.2}, "d_band_centre_of_the_bonded_atoms_when_clean_eV": -1.77, "largest_move_of_a_slab_atom_Å": 0.3, "wavenumbers_cm-1": "70 85 112 145 199 216 236 271 319 484 879 2139", "poses_and_their_eV_above_it_on_the_structures_mesh": [["Cl to 1 Ni (×2); Si to 2 Si", 0.0], ["Si to 1 Si; Cl to 1 Ni", 0.09], ["Si to 2 Ni; H to 1 Ni", 0.2]], "structure_Å": "Cl1 0.00 0.00 2.01; Si2 2.03 -1.39 1.88; H3 2.05 -1.16 3.35; Cl4 3.76 -2.85 2.21; Ni(s) -0.85 -0.76 0.06; Si(s) 2.98 -0.03 0.13; Si(s) 0.78 -2.46 0.14; Ni(s) 4.45 -3.35 0.06"}, "doubts": ["Some of these results are doubtful; see the notes after them."], "notes_on_the_results": {"doubts": ["In DFT 2 of its 6 starts didn't stay whole, and the lowest of those became SiHCl* + Cl*, so this minimum may be a high and short-lived one, whose energy is no guide to how strongly the face binds it."]}, "run_times": ["a search for a fragment's poses with the learned potential PET-MAD (84 atoms): 667 s on 16 vCPUs (Intel Xeon).", "relaxations with a learned potential, and not DFT (84 atoms): 21 s on one shared H100.", "rev-vdW-DF2 relaxation of a slab, 7 runs (80 to 84 atoms): 40 to 392 s each on 16 vCPUs (AMD EPYC, Intel Xeon).", "rev-vdW-DF2 single point on a slab, with a search for lower electronic states, 4 runs (80 to 84 atoms): 25 to 425 s each on 16 vCPUs (AMD EPYC, Intel Xeon).", "r²SCAN+rVV10 single point on a slab, with a search for lower electronic states, 2 runs (80 to 84 atoms): 243 to 252 s each on 16 vCPUs (Intel Xeon).", "optB88-vdW single point on a slab, with a search for lower electronic states, 2 runs (80 to 84 atoms): 48 to 106 s each on 16 vCPUs (Intel Xeon).", "RPBE single point on a slab, with a search for lower electronic states, 2 runs (80 to 84 atoms): 28 to 41 s each on 16 vCPUs (AMD EPYC).", "rev-vdW-DF2 force constants of an adsorbate by finite differences in the DFT code (84 atoms): 1,619 s on 16 vCPUs (Intel Xeon)."]}